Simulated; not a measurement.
{"formula": "LiCuTe", "space_group": "P4/nmm", "property": "electric field gradients and quadrupole couplings", "method": {"name": "r²SCAN", "program": "dft", "known_error": "In our tests on 74 crystals, 83 quadrupole couplings of various elements lay typically 10% from the measured ones, and within 25% four times in five, though small ones can be far off."}, "notes": ["The gradients are for atoms at rest. Vzz is the tensor's principal value of largest size. A coupling is the size of eQVzz/h, for the isotope's tabulated quadrupole moment Q (Stone, IAEA, INDC(NDS)-0833, 2021).", "Spin–orbit coupling is left out, which can move the gradients at and beside Te. In our tests it moved some heavy elements' by next to nothing, and Bi's in Bi₂Se₃ by over half.", "The remaining notes are on the crystal's structure and ground state.", "r²SCAN puts Cu's and Ag's filled d levels too high, so such a compound's gap is typically 0.6 to 1.1 eV too narrow, and can close.", "With spin–orbit coupling a gap in r²SCAN is usually too narrow, so it needn't be nearer the real one than the gap without."], "caution": "The crystal's structure or ground state is in some doubt; see the notes after the results.", "structure": {"origin_choice": 2, "cell": {"a": 4.18, "c": 6.571}, "sites": [["Li", "2c", 0.25, 0.25, 0.3069], ["Cu", "2a", 0.75, 0.25, 0], ["Te", "2c", 0.25, 0.25, 0.7474]], "relaxed_in": "r²SCAN", "starting_structure": "a guess, made by putting other elements into another crystal's structure, and relaxing or resizing it with learned potentials"}, "values": {"sites": {"Li": {"Vzz_1e21_V_per_m2": 0.006, "asymmetry": 0.0, "isotope": "7Li", "quadrupole_coupling_size_MHz": 0.0057, "highest_NQR_line_MHz": 0.0028}, "Cu": {"Vzz_1e21_V_per_m2": -0.74, "asymmetry": 0.0, "Vzz_axis": "along c", "isotope": "63Cu", "quadrupole_coupling_size_MHz": 3.91, "highest_NQR_line_MHz": 1.96}, "Te": {"Vzz_1e21_V_per_m2": 5.16, "asymmetry": 0.0}}}, "ground_state": {"method": "r²SCAN", "program": "dft", "energy_above_hull_meV_per_atom": 39, "magnetic_order": "none"}, "notes_on_the_results": {"notes": ["By Löwdin's projections, Cu's d orbitals hold 9.87 electrons, and dxy + dx²−y² − (dxz + dyz)/2 − dz² is 0.00, with z along the axis of Vzz. These counts move charge from anions to cations, so they compare only between sites with like neighbours, and to about 0.03 electron. A positive imbalance makes Vzz more positive, but uneven p orbitals, which aren't counted, often outweigh it.", "The remaining notes are on the crystal's structure and ground state.", "Another structure of this formula, one from OQMD in space group F-43m, lies 23 meV per atom below the crystal."]}, "run_times": {"this_property": ["r²SCAN single point with electric field gradients (6 atoms, 384 k-points): 12 s on 4 vCPUs (Intel Xeon).", "r²SCAN single point (6 atoms, 384 k-points): 17 s on 4 vCPUs (Intel Xeon).", "Together these used 1.9 vCPU-minutes."]}}